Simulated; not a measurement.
{"formula": "BiCu3S3", "space_group": "P2_12_12_1", "property": "an insulator's gap by self-consistent GW, with excitons in the screening", "method": {"name": "QSGW with the vertex, starting from the crystal as relaxed in r²SCAN", "program": "Our DFT code; VASP 6.6.1", "in_general": "Quasiparticle self-consistent GW, with a vertex that adds the attraction between electrons and holes to its screening, and so removes most of plain QSGW's excess. A like method missed measured gaps by 0.3 eV on average over 101 crystals (Großmann and colleagues, 2025). Spin–orbit coupling and phonons, which both narrow gaps, are left out. Our DFT code calculates the first step and VASP the further cycles. Our own scripts extrapolate the first step in plane waves and k-points, add the cycles' change, corrected for their coarse mesh, and interpolate onto denser bands."}, "structure": {"cell": {"a": 6.659, "b": 7.73, "c": 10.46}, "sites": [["Bi", "4a", 0.1232, 0.1961, 0.263], ["Cu", "4a", 0.0256, 0.5599, 0.5417], ["Cu", "4a", 0.0645, 0.1734, 0.5962], ["Cu", "4a", 0.1282, 0.3637, 0.9145], ["S", "4a", 0.0932, 0.8088, 0.4271], ["S", "4a", 0.1019, 0.8271, 0.0585], ["S", "4a", 0.118, 0.5514, 0.7491]], "relaxed_in": "r²SCAN", "starting_structure": "a measured one from the Crystallography Open Database"}, "values": {"band_gap_by_QSGW_with_the_vertex_in_eV": null, "least_direct_gap_by_QSGW_with_the_vertex_in_eV": null}, "notes_on_the_results": {"notes": ["QSGW with the vertex: no result. The GW run didn't finish."]}, "run_times": {"this_calculation": ["Our DFT code, G₀W₀@HSE06 quasiparticle energies with their ground state (28 atoms, 4 k-points, 1,403 bands, 100 eV screening cutoff): 93 s on 16 vCPUs (AMD EPYC).", "Our DFT code, G₀W₀@HSE06 quasiparticle energies with their ground state (28 atoms, 12 k-points, 1,403 bands, 100 eV screening cutoff): 2.6 min on 60 vCPUs (AMD EPYC).", "Our DFT code, G₀W₀@r²SCAN quasiparticle energies with their ground state, 2 runs (28 atoms, 2 k-points): 36 s (1,403 bands, 100 eV screening cutoff) and 59 s (1,511 bands, 105 eV screening cutoff) on 4 vCPUs (AMD EPYC).", "Our DFT code, G₀W₀@r²SCAN quasiparticle energies with their ground state (28 atoms, 2 k-points, 2,787 bands, 165 eV screening cutoff): 82 s on 16 vCPUs (AMD EPYC).", "Our DFT code, G₀W₀@r²SCAN quasiparticle energies with their ground state (28 atoms, 2 k-points, 5,322 bands, 260 eV screening cutoff): 2.9 min on 60 vCPUs (AMD EPYC).", "Our DFT code, r²SCAN single point with band energies (28 atoms, 54 k-points, bands at 4 k-points): 32 s on 16 vCPUs (Intel Xeon)."]}}